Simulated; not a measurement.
{"formula": "CsVF4", "space_group": "P2/c", "property": "surface energy and band edges", "of": {"face": "(0 1 0)", "termination": "Cs, with Cs at 0.45 Å and 4 F at 1.74 Å beneath it as cut"}, "method": {"name": "r²SCAN+U (U = 1 eV on V) on a slab, with HSE06 for the band edges that are marked so", "program": "dft", "known_error": "Magnets with a gap are untested, and on ten faces of other crystals ionisation energies were on average 0.8 eV too low in r²SCAN and 0.4 eV off in HSE06, and up to 1.7 and 1.1 too low. No slab in those tests had a U."}, "notes": ["The slab was started in the crystal's magnetic order, and no other was tried at the face.", "The moments are sizes, for each element's outermost atoms, however deep those lie. Each is within a sphere whose radius is about 0.4 of its atom's shortest bond, so a change in that bond at the face changes the value by that alone.", "The cut isn't flat, but goes round some atoms.", "The cut breaks 39.7 Cs–F (3.07 to 3.50 Å) bonds per nm², for the two new faces together.", "In the slab's middle, the orbitals that have a U started from the crystal's own filling. Near its faces they went on from a thinner slab's, which had started from that too. The free atoms were slightly shaken. The outer ions' other fillings weren't searched, and one may lie lower.", "The slab is bare and stoichiometric. A learned potential (PET-OMat) chose its cut and starting positions, from which r²SCAN+U relaxed it, with its middle held. A reconstruction may have been missed.", "The remaining notes are on the crystal's structure and ground state.", "In our tests on five chlorides and bromides, the gap in r²SCAN with a U was up to 1.5 eV too narrow. We have tested no fluoride, whose gap may be several eV too narrow.", "r²SCAN+U can choose the wrong magnetic order, or give one to a crystal that really has none.", "With a U, an order of the d orbitals can distort a crystal far more than it really does."], "caution": "Some of these results are doubtful; see the notes after them.", "structure": {"cell": {"a": 7.757, "b": 6.568, "c": 10.971, "beta": 134.73}, "sites": [["Cs", "2e", 0, 0.4513, 0.25], ["Cs", "2f", 0.5, 0.5194, 0.25], ["V", "2a", 0, 0, 0], ["V", "2d", 0.5, 0, 0], ["F", "4g", 0.014, 0.2845, 0.9848], ["F", "4g", 0.2066, 0.0284, 0.2451], ["F", "4g", 0.2952, 0.0439, 0.5402], ["F", "4g", 0.4552, 0.2841, 0.987]], "relaxed_in": "r²SCAN+U (U = 1 eV on V)", "starting_structure": "a calculated one from the Materials Project", "slab": {"atoms": 96, "thickness_A": 26.3, "surface_cell": {"a": 7.76, "b": 7.79, "gamma": 89.7}}}, "values": {"surface_energy_J_per_m2": 0.38, "ionisation_energy_eV": 3.47, "electron_affinity_eV": 1.61, "ionisation_energy_hse06_eV": 4.51, "electron_affinity_hse06_eV": 0.88, "gap_at_face_eV": 1.86, "tensile_surface_stress_averaged_over_directions_N_per_m": -0.6, "outer_atoms_move_out_from_slab_middle_A": {"Cs": -0.81}, "moment_within_spheres_of_topmost_atoms_μB": {"V": 1.5}, "their_moment_within_spheres_in_the_crystal_μB": {"V": 1.5}}, "ground_state": {"method": "r²SCAN+U", "program": "dft", "energy_above_hull_meV_per_atom": 0, "magnetic_order": "antiferromagnetic", "kind_of_order_is_decided_in_this_method": false}, "notes_on_the_results": {"notes": ["In HSE06 the crystal and the slab may have their open shells in different states, so its band edges are less sure.", "Another cut of this face gives 0.37 J/m².", "The remaining notes are on the crystal's structure and ground state.", "The crystal's structure is within 0.1 Å of space group Pmmn.", "The crystal's relaxation began in space group Pmmn with 24 atoms in the primitive cell, and didn't keep that symmetry.", "The magnetic order is undecided, since the lowest states are too close to rank with confidence."]}, "run_times": {"this_property": ["The learned potential PET-OMat, first guess at the structure, which DFT may not use (48 atoms): 13 s on 4 vCPUs (AMD EPYC).", "The learned potential PET-OMat, screening and relaxations of candidate slabs, 4 runs: from 4.5 min (at most 96 atoms, 1 face) to 18 min (at most 200 atoms, 7 faces) on 16 vCPUs (AMD EPYC), summing to 37 min.", "r²SCAN+U relaxation in a fixed cell, 14 runs (spin-polarised): from 76 s (48 atoms, 18 k-points, 6 steps) to 21 min (96 atoms, 6 k-points, cell with vacuum, 14 steps) on 16 vCPUs (AMD EPYC), summing to 1.8 h.", "r²SCAN+U single point, 21 runs (spin-polarised): from 22 s (48 atoms, 24 k-points) to 16 min (144 atoms, 6 k-points, cell with vacuum) on 16 vCPUs (AMD EPYC), summing to 67 min.", "r²SCAN+U single point with band energies, 5 runs (spin-polarised): from 17 s (48 atoms, 8 k-points, bands at 1 k-point) to 18 min (144 atoms, 12 k-points, bands at 17 k-points, cell with vacuum) on 16 vCPUs (AMD EPYC), summing to 42 min.", "HSE06 single point with band energies (48 atoms, 8 k-points, bands at 2 k-points, spin-polarised): 2.4 min on 32 vCPUs (AMD EPYC).", "HSE06 single point, 2 runs (48 atoms, 4 k-points, spin-polarised, cell with vacuum): 3.0 to 3.6 h each on 16 vCPUs (AMD EPYC).", "HSE06 single point (96 atoms, 2 k-points, spin-polarised, cell with vacuum): 6.7 h on 32 vCPUs (AMD EPYC).", "HSE06 single point, with its SCF unconverged, 3 runs (96 atoms, spin-polarised, cell with vacuum): from 15 min (2 k-points) to 65 min (6 k-points) on 32 vCPUs, summing to 2.0 h.", "Together these used 451 vCPU-hours.", "These runs were for 6 cuts of its faces together."]}}